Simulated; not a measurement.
{"formula": "Ca2LaIrO6", "space_group": "P2_1/c", "property": "Bader charges", "method": {"name": "r²SCAN, with Bader's analysis of the density", "program": "our DFT code", "known_error": "In our tests on over 100 crystals, our DFT code's and VASP's mean charges of an element differed by 0.01 e in the median, and by about 0.3 e at most, in perchlorates, where our DFT code's match a calculation with all the electrons."}, "notes": ["A Bader charge is not an oxidation state: in a salt it's usually smaller, and in an alloy it also counts how the atoms share the space.", "Our own script averages the atoms' charges, and gives any maximum of the density on a bond between two like atoms of a non-metal or metalloid to those atoms.", "Electrons between the atoms, as in an electride, count as an atom's unless the density has a maximum there.", "The values leave out spin–orbit coupling.", "The remaining notes are on the crystal's structure and ground state.", "Without a U, r²SCAN can turn an insulating oxide or halide with moments into a metal.", "The magnetic orders were compared without spin–orbit coupling, which is strong on Ir, and can change which is lowest.", "r²SCAN can give a metal moments that are too large, or that the real one lacks, and can choose the wrong order."], "caution": "The crystal's structure or ground state is in some doubt; see the notes after the results.", "structure": {"cell": {"a": 5.609, "b": 5.961, "c": 9.98, "beta": 124.78}, "sites": [["Ca", "4e", 0.244, 0.0519, 0.7341], ["La", "2a", 0, 0, 0], ["Ir", "2d", 0.5, 0, 0.5], ["O", "4e", 0.1558, 0.0732, 0.2744], ["O", "4e", 0.2511, 0.6705, 0.0464], ["O", "4e", 0.4235, 0.2302, 0.0785]], "relaxed_in": "r²SCAN", "starting_structure": "a guess, made by putting other elements into a known structure and scaling its cell"}, "values": {"mean_charges_e": {"Ca": 1.59, "La": 2.09, "Ir": 2.06, "O": -1.22}, "mean_basin_volumes_Å3": {"Ca": 12.1, "La": 18.3, "Ir": 11.4, "O": 13.9}}, "ground_state": {"method": "r²SCAN", "program": "our DFT code", "energy_above_hull_meV_per_atom": 91, "magnetic_order": "ferromagnetic", "kind_of_order_is_decided_in_this_method": false}, "notes_on_the_results": {"notes": ["The remaining notes are on the crystal's structure and ground state.", "The crystal's relaxation moved far from the starting structure.", "The magnetic order is undecided, since the lowest states are too close to rank with confidence.", "The gap depends on the order: in r²SCAN and on the same k-points, another state, with opposed spins and no net moment, has a gap of 0.41 eV.", "Spin–orbit coupling takes the ground state's density of states at the Fermi level from 0.06 to 0.11 per eV per atom.", "By the formula's charges, its Ir has four 5d electrons, and in an octahedron spin–orbit coupling usually leaves such an ion with no moment (J = 0). So the real crystal may well have no moments on Ir, and no order of them. In our tests K₂OsBr₆ and Ba₂YIrO₆ kept their moments even with the coupling, though both are really non-magnetic (Warzanowski et al., doi:10.1103/PhysRevB.108.125120, 2023; and Hammerath et al., arXiv:1707.06027, 2017)."]}, "run_times": {"this_property": ["Our DFT code, r²SCAN single point with Bader charges (20 atoms, 384 k-points, spin-polarised): 85 s on 16 vCPUs (AMD EPYC)."]}}